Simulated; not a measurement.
{"formula": "Co2Ti3Sb(PO4)6", "space_group": "P1", "property": "magnetic ground state among collinear orders", "method": {"name": "r²SCAN+U (U = 2.3 eV on Co and 1.4 eV on Ti)", "program": "dft", "known_error": "On oxides and halides with a U in our tests, it told rightly whether a magnet has a net moment or is an antiferromagnet in 158 of 184, missed measured ordered moments by 0.3 μB on average, and gave an order to 10 of 11 that really have none. Its competing phases and elements may have used one too. Put on one zero, their energies agreed within 0.13 meV per atom in nine of ten, but about one magnetic run in fifty ended in another state."}, "notes": ["The moments are spins alone, and a site's is that within a sphere whose radius is about 0.4 of its atom's shortest bond.", "A label such as Co1 counts that element's sites, in the structure's order.", "The values with spin–orbit coupling rest on a further run, with no atom moved and the spins started along c. All the others leave it out.", "In our tests on oxides, the gap in r²SCAN with a U missed measured ones by 0.5 eV on average, and was about as often too wide as too narrow.", "With a U, an order of the d orbitals can distort a crystal far more than it really does."], "caution": "Some of these results are doubtful; see the notes after them.", "values": {"magnetic_order": "ferrimagnetic", "kind_of_order_is_decided_in_this_method": false, "net_moment_μB_per_formula_unit": 5.0, "magnetisation_T": 0.13, "site_moments_μB": {"Co1": 2.68, "Co2": 2.68, "Ti1": -0.7}, "with_spin_orbit": {"sizes_of_spin_moments_μB": {"Co": 2.67, "Ti": {"from": 0.0, "to": 0.7}}, "net_spin_moment_μB_per_formula_unit": 5.0}, "without_it_on_the_same_k_points": {"sizes_of_spin_moments_μB": {"Co": 2.68, "Ti": {"from": 0.0, "to": 0.7}}, "net_spin_moment_μB_per_formula_unit": 5.0}}, "structure": {"cell": {"a": 8.418, "b": 8.433, "c": 8.46, "alpha": 62.15, "beta": 62.14, "gamma": 62.23}, "sites": [["Co", "1a", 0, 0, 0], ["Co", "1a", 0.4906, 0.5005, 0.5012], ["Ti", "1a", 0.3466, 0.3483, 0.3509], ["Ti", "1a", 0.6453, 0.6472, 0.6414], ["Ti", "1a", 0.8555, 0.8538, 0.856], ["Sb", "1a", 0.157, 0.1559, 0.1474], ["P", "1a", 0.047, 0.749, 0.4529], ["P", "1a", 0.2465, 0.5568, 0.9254], ["P", "1a", 0.4575, 0.049, 0.7431], ["P", "1a", 0.5564, 0.928, 0.2441], ["P", "1a", 0.7441, 0.4556, 0.0452], ["P", "1a", 0.9298, 0.2464, 0.5594], ["O", "1a", 0.0526, 0.9109, 0.2614], ["O", "1a", 0.0877, 0.7511, 0.9327], ["O", "1a", 0.0988, 0.3118, 0.4914], ["O", "1a", 0.1801, 0.4288, 0.9084], ["O", "1a", 0.2382, 0.5915, 0.437], ["O", "1a", 0.2652, 0.0531, 0.9037], ["O", "1a", 0.311, 0.4772, 0.0944], ["O", "1a", 0.4057, 0.598, 0.7342], ["O", "1a", 0.4223, 0.9189, 0.1789], ["O", "1a", 0.4408, 0.2406, 0.5862], ["O", "1a", 0.4847, 0.0965, 0.3074], ["O", "1a", 0.5111, 0.8892, 0.6707], ["O", "1a", 0.5845, 0.4364, 0.2346], ["O", "1a", 0.5923, 0.7357, 0.4034], ["O", "1a", 0.6198, 0.0044, 0.8099], ["O", "1a", 0.6762, 0.512, 0.8814], ["O", "1a", 0.7377, 0.4053, 0.5941], ["O", "1a", 0.7514, 0.9307, 0.0862], ["O", "1a", 0.8082, 0.6185, 0.0052], ["O", "1a", 0.887, 0.6785, 0.5012], ["O", "1a", 0.9059, 0.2643, 0.0493], ["O", "1a", 0.9277, 0.1804, 0.4231], ["O", "1a", 0.9333, 0.0874, 0.7527], ["O", "1a", 0.9995, 0.8119, 0.6186]], "relaxed_in": "r²SCAN+U (U = 2.3 eV on Co and 1.4 eV on Ti)", "starting_structure": "a calculated one from the Alexandria database"}, "ground_state": {"method": "r²SCAN+U", "program": "dft", "energy_above_hull_meV_per_atom": 58}, "notes_on_the_results": {"notes": ["The lowest orders that were compared lie within 1 meV per magnetic atom of each other, so in this method the crystal would order only below about 10 K, if at all, unless other pairs of spins couple more strongly.", "The crystal's relaxation began in space group R3 with 36 atoms in the primitive cell, and didn't keep that symmetry.", "The magnetic order is undecided, since the lowest states are too close to rank with confidence. One of them has opposed spins and no net moment, and the values are for another. Spins are opposed in all of the Co2–Ti1 pairs at 3.02 Å.", "This is the lowest state found from 18 collinear starts. With the full k-points, and relaxed only where that promised a gain, the best other state, in which the share of Co1–Co2 pairs that are opposed is all at 6.00 Å, none at 6.06 Å and none at 6.09 Å, lies within 0.1 meV per magnetic atom of it. An order that turns over less often, as with two layers up and two down, or unevenly, as with one spin in four, lies closer to parallel spins, at 0.0 meV per magnetic atom with the full k-points, but isn't counted as the best other state. The atoms that count as magnetic here are all of the Co and 1/3 of the Ti.", "The electrons with a U may settle in several states, and this is the lowest that a search found in this cell. The orbitals with a U have less symmetry than the starting structure, and the atoms were free to follow. A run that starts from free atoms' orbitals, with high parallel spins, ends instead in a metal. That lies 26 meV per atom above the lowest state that a search of the orbitals finds, with both on a starting guess that a learned potential had relaxed and DFT hadn't."]}}